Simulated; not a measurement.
{"formula": "YSc8", "space_group": "I4/mmm", "property": "electric field gradients and quadrupole couplings", "method": {"name": "r²SCAN", "program": "dft", "known_error": "In our tests on 74 crystals, none a known magnet or with a U, 83 quadrupole couplings lay typically 10% from the measured ones, but small ones can be far off, and in four salts with nearly degenerate d orbitals Fe's Mössbauer splittings were mostly 1.6 to 3 times too large."}, "notes": ["The gradients are for atoms at rest. Vzz is the tensor's principal value of largest size. A coupling is the size of eQVzz/h, for the isotope's tabulated quadrupole moment Q (Stone, IAEA, INDC(NDS)-0833, 2021). A site's number counts its element's sites in the structure's order.", "The gradients are those of the magnetic state, whose order, uneven filling of the orbitals or slight distortion can give a site a gradient or an asymmetry that the structure's symmetry forbids. Where it makes a site's atoms differ, the largest is given. An NQR line leaves out the hyperfine field of that order, which would split it.", "The remaining notes are on the crystal's structure and ground state.", "r²SCAN can give a metal moments that are too large, or that the real one lacks, and can choose the wrong order."], "caution": "Some of these results are doubtful; see the notes after them.", "structure": {"cell": {"a": 10.039, "c": 4.726}, "sites": [["Y", "2a", 0, 0, 0], ["Sc", "8h", 0.3283, 0.3283, 0], ["Sc", "8i", 0.3367, 0, 0]], "relaxed_in": "r²SCAN", "starting_structure": "a calculated one from the Alexandria database"}, "values": {"sites": {"Y": {"Vzz_1e21_V_per_m2": -0.26, "asymmetry": 0.0}, "Sc1": {"Vzz_1e21_V_per_m2": -0.24, "asymmetry": 0.68, "Vzz_axis": "at right angles to c", "isotope": "45Sc", "quadrupole_coupling_size_MHz": 1.28, "highest_NQR_line_MHz": 0.26}, "Sc2": {"Vzz_1e21_V_per_m2": 0.31, "asymmetry": 0.03, "Vzz_axis": "at right angles to c (along its bonds to Sc and Y)", "isotope": "45Sc", "quadrupole_coupling_size_MHz": 1.67, "highest_NQR_line_MHz": 0.359}}}, "ground_state": {"method": "r²SCAN", "program": "dft", "energy_above_hull_meV_per_atom": 85, "magnetic_order": "ferromagnetic"}, "notes_on_the_results": {"notes": ["At Y, a coarser mesh of k-points may change the gradient by up to a quarter, or by 0.04 × 10²¹ V/m² where it is small."]}, "run_times": {"this_property": ["r²SCAN single point with electric field gradients, 2 runs (9 atoms, spin-polarised): 6.4 min (1,029 k-points) and 7.2 min (1,536 k-points) on 16 vCPUs (AMD EPYC)."]}}